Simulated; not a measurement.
{"formula": "InBi", "space_group": "P4/nmm", "property": "shifts of the vibrations at Γ with pressure", "method": {"name": "harmonic modes at Γ, from force constants by displacements in r²SCAN+rVV10, in cells with 2% less and more volume, with the shape and atoms relaxed", "program": "The DFT code, with our own scripts for the modes and their slopes", "known_error": "In our only test on a metal, Sb, the slope was nearly twice the measured one, while in 14 insulators without moments, half of 62 measured slopes, all under 10 cm⁻¹ per GPa, were met within 0.4."}, "notes": ["A Grüneisen parameter is −d ln ν/d ln V, and a slope is that times the frequency over the bulk modulus, both at zero pressure and 0 K.", "Under 50 cm⁻¹ neither a Grüneisen parameter nor a slope counts as a value, since a small error in the forces can change them much.", "In our tests, two codes' Grüneisen parameters differed by up to 0.15 for lines above 170 cm⁻¹, and mostly by up to 0.4 for those from 90 to 150, and none under 90 was compared. For a line near 90 cm⁻¹ that pressure softens fast, they were −5.9 and −4.4.", "The k-points can move a metal's low modes far: in our tests a denser mesh raised one by half in one metal, and made a large imaginary one real in another.", "The vibrations are calculated without spin–orbit coupling, which can shift them with such heavy atoms.", "The remaining notes are on the crystal's structure and ground state.", "A real form can lie above another if it is made at high pressure or temperature. DFT can also misrank two forms, as r²SCAN puts rutile above anatase, and hcp Co above bcc."], "caution": "Some of these results are doubtful; see the notes after them.", "values": {"highest_mode_slope_cm-1_per_GPa": 1.0, "highest_mode_gruneisen_parameter": 0.3, "least_gruneisen_parameter_of_modes_from_50_cm-1": 0.3, "modes": [{"frequency_cm-1": 42, "symmetry": "Eg", "allowed_in": "Raman", "gruneisen_parameter": null, "slope_cm-1_per_GPa": null, "kinetic_energy_and_motion": "Bi 79%, In 21%"}, {"frequency_cm-1": 77, "symmetry": "A1g", "allowed_in": "Raman", "gruneisen_parameter": 0.3, "slope_cm-1_per_GPa": 0.6, "kinetic_energy_and_motion": "Bi 100%"}, {"frequency_cm-1": 84, "symmetry": "Eu", "allowed_in": "infrared", "gruneisen_parameter": 0.6, "slope_cm-1_per_GPa": 1.5, "kinetic_energy_and_motion": "In 65%, Bi 35%; stretches In–Bi"}, {"frequency_cm-1": 86, "symmetry": "B1g", "allowed_in": "Raman", "gruneisen_parameter": 0.8, "slope_cm-1_per_GPa": 2.0, "kinetic_energy_and_motion": "In 100%"}, {"frequency_cm-1": 116, "symmetry": "Eg", "allowed_in": "Raman", "gruneisen_parameter": 1.0, "slope_cm-1_per_GPa": 3.4, "kinetic_energy_and_motion": "In 79%, Bi 21%; stretches In–Bi"}, {"frequency_cm-1": 134, "symmetry": "A2u", "allowed_in": "infrared", "gruneisen_parameter": 0.3, "slope_cm-1_per_GPa": 1.0, "kinetic_energy_and_motion": "In 65%, Bi 35%; stretches In–Bi"}], "bulk_modulus_GPa": 34, "percent_change_of_axes_for_1_percent_of_volume": {"a": 0.09, "c": 0.81}}, "structure": {"origin_choice": 2, "cell": {"a": 4.863, "c": 5.157}, "sites": [["In", "2a", 0.75, 0.25, 0], ["Bi", "2c", 0.25, 0.25, 0.3667]], "relaxed_in": "r²SCAN+rVV10", "starting_structure": "a measured one from the Crystallography Open Database"}, "ground_state": {"method": "r²SCAN+rVV10", "program": "dft", "energy_above_hull_meV_per_atom": 12, "magnetic_order": "none"}, "notes_on_the_results": {"notes": ["If it's really a metal, free electrons largely hide the infrared lines.", "A separate calculation of its harmonic spectrum, by frozen waves, found no imaginary mode at its own wavevectors.", "The remaining notes are on the crystal's structure and ground state.", "Its cell's c ends 8% longer than in the measured structure from which it began, which is beyond the usual error.", "The crystal lies 12 meV per atom above another structure of this formula, one from the Materials Project in space group F-43m.", "Spin–orbit coupling takes the ground state's density of states at the Fermi level from 0.23 to 0.16 per eV per atom."]}, "run_times": {"this_property": ["r²SCAN+rVV10 relaxation in a fixed cell, 7 runs (4 atoms, 1,764 k-points): from 7 s (1 step) to 19 s (2 steps) on 16 vCPUs, summing to 69 s.", "r²SCAN+rVV10 finite-difference Γ-point phonons with their ground state, 3 runs (4 atoms, 1,694 k-points): 55 to 67 s each on 16 vCPUs (AMD EPYC), summing to 3.1 min.", "Together these used 67 vCPU-minutes."]}}